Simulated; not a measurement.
{"property": "how strain changes a hop's barrier", "host": "rock-salt MgO", "formula": "MgO", "defect": "an interstitial As", "symbol": "As_i", "method": "Plane-wave PAW DFT, in a supercell of 160 sites with one k-point away from Γ, Gaussian smearing of 0.01 eV and no symmetry, at 0 K and without vibrations, dispersion or spin–orbit coupling. The starts are the lowest form and the highest saddle of the lowest path for long-range travel that a search with elastic bands had found in r²SCAN, without strain and with an older build. r²SCAN relaxed the atoms to 0.005 eV/Å without strain, and to 0.01 at each strain of the series. The saddle, to twice those forces, came from a minimum-mode search that tested its curvature and order once but not its ends, and was mostly followed by relaxations across that mode and our own Newton steps along it. HSE06 and PBEsol each moved the atoms again, without strain. Each method has its own lattice and elastic constants, and its cutoff's middle is 570 eV in r²SCAN, 510 eV in HSE06 and 510 eV in PBEsol. Each relaxed cell was searched for lower electronic states. A strained one starts from the unstrained structure and magnetic order, so another form may come lower under strain. Dipoles come from the stress less the perfect supercell's, averaged over the defect's own symmetry. Charged formation energies have Kumagai and Oba's correction, with r²SCAN's static permittivity and its slope in the strain. Their dipoles take the band edge's own slope, in place of the program's estimated offset. A barrier is a plain difference of energies.", "known_error": "This kind missed its check against measurements. The main methods missed five measured migration volumes, all small, by 93% of their mean size on average. Only one was in a host with a gap, germanium, where r²SCAN has the right sign but over twice the size. No saddle's anisotropy was checked. A migration volume can depend on the supercell's size, mostly in oxides and Ge. In r²SCAN a larger supercell changed 13 of 77 migration volumes by over 10% and 0.5 Å³, with a median of 19% among those. Ten of them were among the 32 in oxides, and two among the five in Ge.", "definitions": "Strain and stress are positive in tension. The conventional cell's a lies along x and its b in the plane of x and y, and tensors are listed as xx, yy, zz, yz, xz and xy. The elastic dipole is minus the formation energy's slope in the strain, with the atoms' chemical potentials fixed. The relaxation volume is that energy's slope in the pressure, where 1 Å³ is 6.24 meV/GPa. It's the crystal's change of volume at a fixed number of sites. An atom's listed neighbours are only its nearest, and may leave out bonds that are over about a tenth longer. A charged defect's values depend on where its electrons go, and have the Fermi level tied to the valence band's top unless they name the conduction band. Where a strain splits either edge, dipoles and slopes take its mean. The barrier is the saddle's energy over the lowest form's, which needn't lie beside it, and leaves out the defect's formation. The migration dipole is the saddle's less the mean over the lowest form's orientations, and a positive migration volume means that pressure raises the barrier. Under biaxial strain the crystal is a film on the named plane with a free face, and under uniaxial stress a bar along the named direction with free sides, both by linear elasticity. Slopes are for the printed orientation under each equivalent plane or direction. The series takes at each sign the one that lowers the energy most, as if the defect could turn, and does so for the form and the saddle separately, so it gives the easiest copy of this hop, which needn't be enough for long-range travel. The barrier's slopes hold only while a strain splits the lowest form's orientations by less than kT.", "notes": ["This charge needn't be the stable one at a given Fermi level.", "The series changes the barrier by more than the margin at which the search met another form. No such rival was strained, so at the larger strains this needn't be the barrier to travel.", "At a biaxial strain of -2% in r²SCAN, the saddle may have changed its form, as an atom moved 0.33 Å.", "At a biaxial strain of +2% in r²SCAN, the saddle may have changed its form, as an atom moved 0.35 Å."], "host_crystal": {"space_group": "Fm-3m", "a_b_c_Å": {"r²SCAN": [4.204, 4.204, 4.204], "HSE06": [4.202, 4.202, 4.202], "PBEsol": [4.215, 4.215, 4.215]}, "volume_per_atom_Å3": {"r²SCAN": 9.29, "HSE06": 9.27, "PBEsol": 9.36}, "bulk_modulus_GPa": {"r²SCAN": 167, "HSE06": 167, "PBEsol": 157}, "elastic_constants_in_r²SCAN_GPa": {"C11": 310, "C12": 95, "C44": 157}, "band_gap_eV": {"r²SCAN": 5.69, "HSE06": 6.55, "PBEsol": 4.62}, "gap_under_pressure_meV_per_GPa": {"r²SCAN": 61.2, "HSE06": 64.5, "PBEsol": 61.0}}, "lowest_form": {"charge": -1, "net_spin_μB": 0, "structure_in_r²SCAN": {"point_group_within_0.1_Å": "3m", "in_words": "One As has 1 O at 1.78 Å, 3 Mg at 2.26 Å and 3 Mg at 2.49 to 2.50 Å, and lies 0.33 Å from a site of O, which in the perfect crystal has 6 neighbours at a mean 2.10 Å. One O lies between the sites, with 1 As at 1.78 Å and 4 Mg at 1.91 to 2.05 Å. The host's other largest moves are Mg by 0.34 Å, O by 0.34 Å, Mg by 0.34 Å and Mg by 0.33 Å.", "nearest_atoms_Å": ["O 0.52 0.52 -0.51", "As -0.52 -0.52 0.51", "Mg -0.37 1.97 0.36", "Mg 1.97 -0.37 0.37", "Mg -0.35 -0.36 -1.97", "Mg 1.70 1.70 -1.69", "Mg -2.74 -0.24 0.24", "Mg -0.25 -0.25 2.74", "Mg -0.25 -2.74 0.24", "O 1.99 1.99 0.47"]}, "Bader_charges_and_volumes_in_r²SCAN": "As -1.00 e and 20.0 Å³; O -1.50 e and 9.7 Å³; the perfect host's Mg +1.74 e and 4.4 Å³; the perfect host's O -1.74 e and 14.1 Å³", "elastic_dipole_eV": {"r²SCAN": [42.0, 42.0, 42.0, 2.4, 2.4, -2.4], "HSE06": [42.1, 42.1, 42.1, 2.3, 2.3, -2.3], "PBEsol": [39.5, 39.5, 39.5, 2.2, 2.2, -2.2]}, "relaxation_volume_Å3": {"r²SCAN": 40.4, "HSE06": 40.4, "PBEsol": 40.2}, "relaxation_volume_with_the_Fermi_level_at_the_conduction_band_Å3": {"r²SCAN": 30.6, "HSE06": 30.1, "PBEsol": 30.4}}, "saddle": {"charge": -1, "net_spin_μB": 0, "structure_in_r²SCAN": {"point_group_within_0.1_Å": "mm2", "in_words": "One As lies between the sites, with 2 O at 2.03 Å, 2 Mg at 2.19 Å and 4 Mg at 2.49 to 2.58 Å. One O has 2 Mg at 1.88 Å, 1 As at 2.03 Å and 2 Mg at 2.10 to 2.19 Å, and lies 0.54 Å from a site of O, which in the perfect crystal has 6 neighbours at a mean 2.10 Å. The host's other largest moves are Mg by 0.74 Å, Mg by 0.73 Å, O by 0.54 Å and O by 0.32 Å.", "nearest_atoms_Å": ["O -0.04 -0.72 -0.71", "As 0.04 0.72 0.71", "Mg -0.02 -0.34 -2.56", "Mg -0.02 -2.56 -0.35", "O -0.03 2.15 2.14", "Mg -2.07 -0.34 -0.34", "Mg -0.33 2.24 -0.81", "Mg -0.34 -0.81 2.24", "Mg 2.07 -0.31 -0.31", "Mg 2.07 1.75 1.74", "Mg -2.07 1.78 1.77", "O -2.30 1.96 -0.53"]}, "Bader_charges_and_volumes_in_r²SCAN": "As -0.96 e and 19.4 Å³; O -1.59 e and 12.2 Å³", "elastic_dipole_eV": {"r²SCAN": [38.9, 49.4, 49.4, -8.3, 0.0, 0.0], "HSE06": [39.4, 49.2, 49.2, -8.2, 0.0, 0.0], "PBEsol": [35.8, 46.7, 46.7, -8.0, 0.0, 0.0]}, "relaxation_volume_Å3": {"r²SCAN": 44.1, "HSE06": 44.1, "PBEsol": 43.8}, "relaxation_volume_with_the_Fermi_level_at_the_conduction_band_Å3": {"r²SCAN": 34.3, "HSE06": 33.8, "PBEsol": 34.1}}, "hop": {"largest_moves_between_its_ends": "As by (0.0, 1.7, 1.7) Å, O by (-0.8, 0.7, 0.7) Å and O by (0.8, 0.7, 0.7) Å", "barrier_eV": {"r²SCAN": 1.06, "HSE06": 1.01, "PBEsol": 0.94}, "migration_dipole_eV": {"r²SCAN": [-3.1, 7.4, 7.4, -8.3, 0.0, 0.0], "HSE06": [-2.7, 7.1, 7.1, -8.2, 0.0, 0.0], "PBEsol": [-3.7, 7.2, 7.2, -8.0, 0.0, 0.0]}, "migration_volume_Å3": {"r²SCAN": 3.7, "HSE06": 3.7, "PBEsol": 3.6}, "slopes_of_the_barrier": {"meV_per_%_of_biaxial_strain": {"(0 0 1), (0 1 0)": {"r²SCAN": 2, "HSE06": 1, "PBEsol": 9}, "(1 0 0)": {"r²SCAN": -166, "HSE06": -159, "PBEsol": -166}}, "meV_per_%_of_strain_under_uniaxial_stress": {"[1 1 0], [1 -1 0], [1 0 -1], [1 0 1]": {"r²SCAN": 1, "HSE06": 1, "PBEsol": 4}, "[0 1 1]": {"r²SCAN": 9, "HSE06": 10, "PBEsol": 7}, "[0 1 -1]": {"r²SCAN": -167, "HSE06": -162, "PBEsol": -163}}}, "classical_rates_with_an_assumed_prefactor_of_1e13_per_s": {"at_400_°C": {"log10_of_hops_per_s": {"r²SCAN": 5.1, "HSE06": 5.4, "PBEsol": 6.0}, "factor_at_1_GPa_of_pressure": {"r²SCAN": 0.67, "HSE06": 0.67, "PBEsol": 0.68}, "range_of_the_methods_in_decades": 0.9}}}, "agreement_of_the_methods": "Each of the defect's volumes and slopes has 3 methods. Of the 9 that aren't close to zero, they agree on every sign, and their range is a median 3% of the largest size.", "series_in_r²SCAN": {"hydrostatic_pressure": {"volume_change_%": [-1.5, 0.0, 1.5], "pressure_GPa": [2.58, 0.0, -2.42], "lowest_form": {"mean_distance_from_As_to_its_1_nearest_O_Å": [1.776, 1.783, 1.79]}, "saddle": {"mean_distance_from_As_to_its_2_nearest_O_Å": [2.017, 2.027, 2.037]}, "barrier_eV": [1.119, 1.06, 1.002]}, "biaxial_strain_on_(0 0 1)_unless_another_is_named": {"strain_%": [-2.0, -1.0, 0.0, 1.0, 2.0], "stress_GPa": [-7.88, -3.7, 0.0, 3.26, 6.12], "volume_change_per_unit_strain": 1.39, "lowest_form": {"mean_distance_from_As_to_its_1_nearest_O_Å": [1.778, 1.778, 1.783, 1.791, 1.804]}, "saddle": {"plane": ["(0 0 1)", "(0 0 1)", null, "(1 0 0)", "(1 0 0)"], "mean_distance_from_As_to_its_2_nearest_O_Å": [2.022, 2.024, 2.027, 2.047, 2.07]}, "barrier_eV": [0.854, 1.023, 1.06, 0.893, 0.709]}, "uniaxial_stress_along_[1 1 0]_unless_another_is_named": {"strain_%": [-1.0, 0.0, 1.0], "stress_GPa": [-3.4, 0.0, 3.19], "volume_change_per_unit_strain": 0.66, "lowest_form": {"direction": ["[1 1 0]", null, "[1 -1 0]"], "mean_distance_from_As_to_its_1_nearest_O_Å": [1.781, 1.783, 1.787]}, "saddle": {"direction": ["[0 1 1]", null, "[0 1 -1]"], "mean_distance_from_As_to_its_2_nearest_O_Å": [2.015, 2.027, 2.034]}, "barrier_eV": [1.082, 1.06, 0.918]}}, "run_times": ["r²SCAN relaxation and search for lower states of the perfect supercell, in the DFT code (160 atoms): 104 s on 8 vCPUs (AMD EPYC).", "r²SCAN relaxation and search for lower states, in the DFT code (161 atoms): 184 s on 8 vCPUs (AMD EPYC).", "r²SCAN relaxations and searches for lower states under strain of the perfect supercell, in the DFT code, 7 runs (160 atoms): 140 to 279 s each on 8 vCPUs (AMD EPYC).", "r²SCAN relaxations and searches for lower states under strain, in the DFT code (161 atoms): 1,265 s on 8 vCPUs (AMD EPYC).", "r²SCAN saddle search and search for lower states, in the DFT code (161 atoms): 748 s on 8 vCPUs (AMD EPYC).", "r²SCAN saddle searches and searches for lower states under strain, in the DFT code (161 atoms): 1,187 s on 8 vCPUs (AMD EPYC).", "HSE06 relaxation and search for lower states of the perfect supercell, in the DFT code (160 atoms): 27 s on one H100.", "HSE06 relaxation and search for lower states, in the DFT code (161 atoms): 24 s on one H100.", "HSE06 saddle search and search for lower states, in the DFT code (161 atoms): 29 s on one H200.", "PBEsol relaxation and search for lower states of the perfect supercell, in the DFT code (160 atoms): 60 s on 8 vCPUs (AMD EPYC).", "PBEsol relaxation and search for lower states, in the DFT code (161 atoms): 101 s on 8 vCPUs (AMD EPYC).", "PBEsol saddle search and search for lower states, in the DFT code (161 atoms): 128 s on 8 vCPUs (AMD EPYC)."]}